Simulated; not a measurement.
{"series": "On YF₃(010), one Y atom takes one hfac after another", "what_changes": "their number", "about": "These values are gathered from the members' own records, and the series may have further members that aren't given here. A pair of members is compared in the methods that have both. The methods disagree on it if two put it in opposite orders, each by more than any stated margin, and it's otherwise too close to tell if one is within that margin. Signs are counted likewise. A percentage is null where the mean size is within the margin. Agreement between methods doesn't show that they're right.", "quantities": [{"quantity": "the energy to take up the last ligand from its acid, in eV", "methods_and_checks": ["A model of a step in thermal atomic layer etching. Materials and reagents are varied systematically, so this pair needn't be a known or workable etch. Each value is the energy of its equation's right side less the left, so a large positive one is a very unfavourable step. What isn't in square brackets is a gas. Each gas is the one written molecule, though some would condense or form dimers, as those of Al and Ga do strongly. Plane-wave PAW DFT, with no zero-point terms. Learned potentials proposed the structures, r²SCAN+rVV10 converged them, and any other method is a single point on those. RPBE has no dispersion term, so can put a state that dispersion binds, as it does a large adsorbed molecule, far too high. This sort missed our check against the temperatures at which chlorosilanes and TiCl₄ begin to etch fluoride powders, which tests only an order. Over 17 cases, the energy of an atom's whole removal from one flat face in r²SCAN+rVV10 put 28 of 38 like pairs (74%) in the measured order, where the mark was 75% and chance gives 50%. Those cases rest on seven slabs, and no other ligand or sort of surface was tested. With two or more ligands on the atom, one search alone can miss a far lower form. "], "members": [{"member": "1", "note": "[surface] + Hhfac → [Y with 1 hfac] + HF. hfac is hexafluoroacetylacetonate.", "r²SCAN+rVV10": -0.3, "HSE06-D3(BJ)": -0.22, "rev-vdW-DF2": -0.08, "RPBE": 0.86, "ωB97M-V": -0.35}, {"member": "2", "note": "[Y with 1 hfac] + Hhfac → [Y with 2 hfac] + HF. hfac is hexafluoroacetylacetonate.", "r²SCAN+rVV10": -0.22, "HSE06-D3(BJ)": -0.03, "rev-vdW-DF2": 0.05, "RPBE": 1.36, "ωB97M-V": -0.3}, {"member": "3", "note": "[Y with 2 hfac] + Hhfac → [Y with 3 hfac] + HF. With 3 hfac, a ligand is mainly bonded to a neighbouring Y atom. hfac is hexafluoroacetylacetonate. By a learned potential, the surface with 3 hfac on its Y atom and 3 F fewer is metastable by about 0.9 eV. Its own record lists a doubt.", "r²SCAN+rVV10": 0.78, "HSE06-D3(BJ)": 1.1, "rev-vdW-DF2": 1.11, "ωB97M-V": 0.77}]}, {"quantity": "the energy for the atom to leave with its ligands, in eV", "methods_and_checks": ["A model of a step in thermal atomic layer etching. Materials and reagents are varied systematically, so this pair needn't be a known or workable etch. Each value is the energy of its equation's right side less the left, so a large positive one is a very unfavourable step. What isn't in square brackets is a gas. Each gas is the one written molecule, though some would condense or form dimers, as those of Al and Ga do strongly. Plane-wave PAW DFT, with no zero-point terms. Learned potentials proposed the structures, r²SCAN+rVV10 converged them, and any other method is a single point on those. RPBE has no dispersion term, so can put a state that dispersion binds, as it does a large adsorbed molecule, far too high. This sort missed our check against the temperatures at which chlorosilanes and TiCl₄ begin to etch fluoride powders, which tests only an order. Over 17 cases, the energy of an atom's whole removal from one flat face in r²SCAN+rVV10 put 28 of 38 like pairs (74%) in the measured order, where the mark was 75% and chance gives 50%. Those cases rest on seven slabs, and no other ligand or sort of surface was tested. With two or more ligands on the atom, one search alone can miss a far lower form. "], "members": [{"member": "1", "note": "[Y with 1 hfac] → [vacancy] + YF₂(hfac).", "r²SCAN+rVV10": 6.05, "HSE06-D3(BJ)": 5.36, "rev-vdW-DF2": 4.95, "RPBE": 2.06, "ωB97M-V": 6.17}, {"member": "2", "note": "[Y with 2 hfac] → [vacancy] + YF(hfac)₂.", "r²SCAN+rVV10": 5.69, "HSE06-D3(BJ)": 4.81, "rev-vdW-DF2": 4.42, "RPBE": 0.39, "ωB97M-V": 5.84}, {"member": "3", "note": "[Y with 3 hfac] → [vacancy] + Y(hfac)₃. With 3 hfac, a ligand is mainly bonded to a neighbouring Y atom. By a learned potential, the surface with 3 hfac on its Y atom and 3 F fewer is metastable by about 0.9 eV. Its own record lists a doubt.", "r²SCAN+rVV10": 4.47, "HSE06-D3(BJ)": 3.25, "rev-vdW-DF2": 2.97, "ωB97M-V": 4.54}]}, {"quantity": "the energy of the whole removal from this site, in eV", "methods_and_checks": ["A model of a step in thermal atomic layer etching. Materials and reagents are varied systematically, so this pair needn't be a known or workable etch. Each value is the energy of its equation's right side less the left, so a large positive one is a very unfavourable step. What isn't in square brackets is a gas. Each gas is the one written molecule, though some would condense or form dimers, as those of Al and Ga do strongly. Plane-wave PAW DFT, with no zero-point terms. Learned potentials proposed the structures, r²SCAN+rVV10 converged them, and any other method is a single point on those. RPBE has no dispersion term, so can put a state that dispersion binds, as it does a large adsorbed molecule, far too high. This sort missed our check against the temperatures at which chlorosilanes and TiCl₄ begin to etch fluoride powders, which tests only an order. Over 17 cases, the energy of an atom's whole removal from one flat face in r²SCAN+rVV10 put 28 of 38 like pairs (74%) in the measured order, where the mark was 75% and chance gives 50%. Those cases rest on seven slabs, and no other ligand or sort of surface was tested. With two or more ligands on the atom, one search alone can miss a far lower form. "], "members": [{"member": "1", "note": "[surface] + Hhfac → [vacancy] + YF₂(hfac) + HF.", "r²SCAN+rVV10": 5.75, "HSE06-D3(BJ)": 5.14, "rev-vdW-DF2": 4.87, "RPBE": 2.92, "ωB97M-V": 5.82}, {"member": "2", "note": "[surface] + 2 Hhfac → [vacancy] + YF(hfac)₂ + 2 HF.", "r²SCAN+rVV10": 5.17, "HSE06-D3(BJ)": 4.55, "rev-vdW-DF2": 4.39, "RPBE": 2.61, "ωB97M-V": 5.19}, {"member": "3", "note": "[surface] + 3 Hhfac → [vacancy] + Y(hfac)₃ + 3 HF. Its own record lists a doubt.", "r²SCAN+rVV10": 4.73, "HSE06-D3(BJ)": 4.1, "rev-vdW-DF2": 4.04, "RPBE": 2.49, "ωB97M-V": 4.65}], "agreement": {"margin": 0.03, "all methods but RPBE": {"on_each_member's_sign": {"agree": 3, "disagree": 0}, "on_each_pair's_order": {"agree": 3, "disagree": 0}}, "all methods": {"on_each_member's_sign": {"agree": 3, "disagree": 0}, "on_each_pair's_order": {"agree": 3, "disagree": 0}}, "HSE06-D3(BJ) against r²SCAN+rVV10": {"on_each_member's_sign": {"agree": 3, "disagree": 0}, "on_each_pair's_order": {"agree": 3, "disagree": 0}, "mean_difference": -0.62, "mean_absolute_difference_as_percent_of_the_mean_size": 11.9, "mean_absolute_difference_in_changes_between_members_as_percent_of_their_mean_size": 2.0}, "rev-vdW-DF2 against r²SCAN+rVV10": {"on_each_member's_sign": {"agree": 3, "disagree": 0}, "on_each_pair's_order": {"agree": 3, "disagree": 0}, "mean_difference": -0.783, "mean_absolute_difference_as_percent_of_the_mean_size": 15.0, "mean_absolute_difference_in_changes_between_members_as_percent_of_their_mean_size": 18.6}, "ωB97M-V against r²SCAN+rVV10": {"on_each_member's_sign": {"agree": 3, "disagree": 0}, "on_each_pair's_order": {"agree": 3, "disagree": 0}, "mean_difference": 0.00333, "mean_absolute_difference_as_percent_of_the_mean_size": 1.1, "mean_absolute_difference_in_changes_between_members_as_percent_of_their_mean_size": 14.7}, "RPBE against r²SCAN+rVV10": {"on_each_member's_sign": {"agree": 3, "disagree": 0}, "on_each_pair's_order": {"agree": 3, "disagree": 0}, "mean_difference": -2.54, "mean_absolute_difference_as_percent_of_the_mean_size": 48.8, "mean_absolute_difference_in_changes_between_members_as_percent_of_their_mean_size": 57.8}}}, {"quantity": "the energy of the whole removal from the bulk crystal, in eV", "methods_and_checks": ["A model of a step in thermal atomic layer etching. Materials and reagents are varied systematically, so this pair needn't be a known or workable etch. Each value is the energy of its equation's right side less the left, so a large positive one is a very unfavourable step. What isn't in square brackets is a gas. Each gas is the one written molecule, though some would condense or form dimers, as those of Al and Ga do strongly. Plane-wave PAW DFT, with no zero-point terms. Learned potentials proposed the structures, r²SCAN+rVV10 converged them, and any other method is a single point on those. RPBE has no dispersion term, so can put a state that dispersion binds, as it does a large adsorbed molecule, far too high. This sort missed our check against the temperatures at which chlorosilanes and TiCl₄ begin to etch fluoride powders, which tests only an order. Over 17 cases, the energy of an atom's whole removal from one flat face in r²SCAN+rVV10 put 28 of 38 like pairs (74%) in the measured order, where the mark was 75% and chance gives 50%. Those cases rest on seven slabs, and no other ligand or sort of surface was tested. With two or more ligands on the atom, one search alone can miss a far lower form. "], "members": [{"member": "1", "note": "[Y's share of the crystal] + Hhfac → YF₂(hfac) + HF.", "r²SCAN+rVV10": 4.01, "HSE06-D3(BJ)": 3.67, "rev-vdW-DF2": 3.39, "RPBE": 2.02, "ωB97M-V": 3.98}, {"member": "2", "note": "[Y's share of the crystal] + 2 Hhfac → YF(hfac)₂ + 2 HF.", "r²SCAN+rVV10": 3.42, "HSE06-D3(BJ)": 3.08, "rev-vdW-DF2": 2.91, "RPBE": 1.72, "ωB97M-V": 3.35}, {"member": "3", "note": "[Y's share of the crystal] + 3 Hhfac → Y(hfac)₃ + 3 HF. Its own record lists a doubt.", "r²SCAN+rVV10": 2.98, "HSE06-D3(BJ)": 2.62, "rev-vdW-DF2": 2.56, "RPBE": 1.6, "ωB97M-V": 2.82}], "agreement": {"margin": 0.03, "all methods but RPBE": {"on_each_member's_sign": {"agree": 3, "disagree": 0}, "on_each_pair's_order": {"agree": 3, "disagree": 0}}, "all methods": {"on_each_member's_sign": {"agree": 3, "disagree": 0}, "on_each_pair's_order": {"agree": 3, "disagree": 0}}, "HSE06-D3(BJ) against r²SCAN+rVV10": {"on_each_member's_sign": {"agree": 3, "disagree": 0}, "on_each_pair's_order": {"agree": 3, "disagree": 0}, "mean_difference": -0.347, "mean_absolute_difference_as_percent_of_the_mean_size": 10.0, "mean_absolute_difference_in_changes_between_members_as_percent_of_their_mean_size": 1.9}, "rev-vdW-DF2 against r²SCAN+rVV10": {"on_each_member's_sign": {"agree": 3, "disagree": 0}, "on_each_pair's_order": {"agree": 3, "disagree": 0}, "mean_difference": -0.517, "mean_absolute_difference_as_percent_of_the_mean_size": 14.9, "mean_absolute_difference_in_changes_between_members_as_percent_of_their_mean_size": 19.4}, "ωB97M-V against r²SCAN+rVV10": {"on_each_member's_sign": {"agree": 3, "disagree": 0}, "on_each_pair's_order": {"agree": 3, "disagree": 0}, "mean_difference": -0.0867, "mean_absolute_difference_as_percent_of_the_mean_size": 2.5, "mean_absolute_difference_in_changes_between_members_as_percent_of_their_mean_size": 12.6}, "RPBE against r²SCAN+rVV10": {"on_each_member's_sign": {"agree": 3, "disagree": 0}, "on_each_pair's_order": {"agree": 3, "disagree": 0}, "mean_difference": -1.69, "mean_absolute_difference_as_percent_of_the_mean_size": 48.7, "mean_absolute_difference_in_changes_between_members_as_percent_of_their_mean_size": 59.2}}}]}